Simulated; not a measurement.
{"formula": "Na3AgGe", "space_group": "Cmcm", "property": "electric field gradients and quadrupole couplings", "method": {"name": "r²SCAN", "program": "dft", "known_error": "In our tests on 74 crystals, 83 quadrupole couplings of various elements lay typically 10% from the measured ones, and within 25% four times in five, though small ones can be far off."}, "notes": ["The gradients are for atoms at rest. Vzz is the tensor's principal value of largest size. A coupling is the size of eQVzz/h, for the isotope's tabulated quadrupole moment Q (Stone, IAEA, INDC(NDS)-0833, 2021). A site's number counts its element's sites in the structure's order."], "caution": "Some of these results are doubtful; see the notes after them.", "values": {"sites": {"Na1": {"Vzz_1e21_V_per_m2": 1.4, "asymmetry": 0.05, "Vzz_axis": "along c", "isotope": "23Na", "quadrupole_coupling_size_MHz": 3.51, "highest_NQR_line_MHz": 1.76}, "Na2": {"Vzz_1e21_V_per_m2": 1.15, "asymmetry": 0.28, "Vzz_axis": "at 44° to its shortest bond (to Na)", "isotope": "23Na", "quadrupole_coupling_size_MHz": 2.9, "highest_NQR_line_MHz": 1.47}, "Ag": {"Vzz_1e21_V_per_m2": -17.9, "asymmetry": 0.32}, "Ge": {"Vzz_1e21_V_per_m2": -1.53, "asymmetry": 0.35, "isotope": "73Ge", "quadrupole_coupling_size_MHz": 7.24, "highest_NQR_line_MHz": 1.19}}}, "structure": {"cell": {"a": 5.161, "b": 10.328, "c": 8.737}, "sites": [["Na", "4c", 0, 0.4381, 0.25], ["Na", "8f", 0, 0.2883, 0.5782], ["Ag", "4a", 0, 0, 0], ["Ge", "4c", 0, 0.1316, 0.25]], "relaxed_in": "r²SCAN", "starting_structure": "a guess, made by putting other elements into another crystal's structure, and relaxing or resizing it with learned potentials"}, "ground_state": {"method": "r²SCAN", "program": "dft", "energy_above_hull_meV_per_atom": 0, "magnetic_order": "none"}, "notes_on_the_results": {"notes": ["At Ag and Ge, a coarser mesh of k-points may change the gradient by up to a quarter, or by 0.04 × 10²¹ V/m² where it is small."]}, "run_times": {"this_property": ["r²SCAN single point with electric field gradients, 2 runs (10 atoms): 12 s (960 k-points) and 21 s (1,680 k-points) on 16 vCPUs (Intel Xeon)."]}}